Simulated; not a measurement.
{"formula": "Rb2Na4P6O18·6H2O", "space_group": "P-1", "property": "orbital make-up of the electronic states", "method": {"name": "r²SCAN, with Löwdin's projections of the states", "program": "our DFT code", "known_error": "In our tests on 61 crystals, our DFT code and VASP agreed within 0.05 eV on a centre and 1 point on a share nine times in ten, but another choice of orbitals often changes a share by 10 to 60% of itself, and typically moves a centre by 0.1 eV, or by 0.3 for an early metal's d and 0.7 for a metal's p."}, "notes": ["Our DFT code projects the states on free atoms' orbitals, made orthogonal by Löwdin's method, and our own script averages over energy, so counts and shares are approximate.", "A shell's centre is the mean energy of the middle 80% of its filled states, over all its element's atoms, and its marks are the means around their 10% and 90% points. Its count includes its share of the bonds, so a formally empty shell has one too.", "What a shell has below the lowest energy that is counted, as in the 2s bands of N, O and F, is left out, so its count can be short.", "Energies are from the valence-band top, and states are counted down to −12 eV, or −17 for Rb 4p. A shell may have gaps between its marks, so its centre is a mean and needn't be a level. Weight in a distant band can pull a mark far out, and the centre too.", "The shares of the highest filled and the lowest empty state are means over any states that are degenerate with them. Those within 0.3 eV can differ, since a flatter band nearby can outweigh that state.", "These states are calculated without spin–orbit coupling, which would split Rb 4p.", "The remaining notes are on the crystal's structure and ground state.", "The gap in r²SCAN is typically 20 to 30% too narrow, by our tests."], "caution": "Some of these results are doubtful; see the notes after them.", "values": {"filled_shells": {"Rb 4p": {"electrons_per_atom": 6.0, "centre_eV": -7.93, "lower_mark_eV": -8.0, "upper_mark_eV": -7.8}, "H 1s": {"electrons_per_atom": 0.4, "centre_eV": -6.04, "lower_mark_eV": -6.8, "upper_mark_eV": -3.4}, "P 3p": {"electrons_per_atom": 1.2, "centre_eV": -5.22, "lower_mark_eV": -9.7, "upper_mark_eV": -1.6}, "O 2p": {"electrons_per_atom": 5.0, "centre_eV": -2.57, "lower_mark_eV": -6.7, "upper_mark_eV": -0.4}}, "shares_within_0.3_eV_of_the_valence_band_top_percent": {"O 2p": 98, "P 3p": 1, "the rest": 2}, "shares_within_0.3_eV_of_the_conduction_band_bottom_percent": {"H 1s": 8, "O 2p": 3, "the rest": 88}, "shares_of_the_highest_filled_state_percent": {"O 2p": 98, "the rest": 1}, "shares_of_the_lowest_empty_state_percent": {"H 1s": 8, "O 2p": 2, "the rest": 90}}, "structure": {"cell": {"a": 7.542, "b": 8.612, "c": 9.719, "alpha": 66.01, "beta": 85.41, "gamma": 78.2}, "sites": [["Rb", "2i", 0.2523, 0.1475, 0.3828], ["Na", "2i", 0.1451, 0.471, 0.8582], ["Na", "2i", 0.4668, 0.2266, 0.7102], ["H", "2i", 0.1122, 0.3798, 0.6033], ["H", "2i", 0.1699, 0.5594, 0.5364], ["H", "2i", 0.2907, 0.0998, 0.0319], ["H", "2i", 0.3273, 0.7449, 0.5848], ["H", "2i", 0.4387, 0.2085, -0.0049], ["H", "2i", 0.5003, 0.3908, 0.3869], ["P", "2i", 0.0767, 0.8619, 0.2397], ["P", "2i", 0.2432, 0.8725, 0.7989], ["P", "2i", 0.2596, 0.6145, 0.1172], ["O", "2i", 0.022, 0.7701, 0.3993], ["O", "2i", 0.0853, 0.7344, 0.1543], ["O", "2i", 0.09, 0.9952, 0.8535], ["O", "2i", 0.1565, 0.7735, 0.7368], ["O", "2i", 0.1839, 0.4813, 0.0926], ["O", "2i", 0.1943, 0.4458, 0.6189], ["O", "2i", 0.2427, 0.9389, 0.2088], ["O", "2i", 0.334, 0.7456, 0.9614], ["O", "2i", 0.3363, 0.1945, 0.9503], ["O", "2i", 0.3821, 0.972, 0.7096], ["O", "2i", 0.406, 0.5659, 0.2289], ["O", "2i", 0.4381, 0.7162, 0.5347]], "relaxed_in": "r²SCAN", "starting_structure": "a calculated one from the Materials Project"}, "ground_state": {"method": "r²SCAN", "program": "our DFT code", "energy_above_hull_meV_per_atom": 34, "magnetic_order": "none"}, "notes_on_the_results": {"notes": ["The highest energy at which Rb 4p holds most of the states is −7.78 eV, and the next band begins 0.55 eV above that.", "The rest of the states lies in shells that aren't named, such as most elements' outer s, or in no orbital, as between the atoms. At the conduction-band bottom it is so large that the named shells are a poor description. Most metals' empty p shells aren't projected on, so their neighbours' counts and shares take in part of that weight."]}, "run_times": {"this_property": ["Our DFT code, r²SCAN single point with density of states (48 atoms, 48 k-points, 392-point k-mesh for the density of states): 2.8 min on 16 vCPUs (AMD EPYC)."]}}